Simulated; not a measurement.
{"formula": "TiVMoGa", "space_group": "F-43m", "property": "Bader charges", "method": {"name": "r²SCAN, with Bader's analysis of the density", "program": "our DFT code", "known_error": "In our tests on over 100 crystals, our DFT code's and VASP's mean charges of an element differed by 0.01 e in the median, and by about 0.3 e at most, in perchlorates, where our DFT code's match a calculation with all the electrons."}, "notes": ["A Bader charge is not an oxidation state: in a salt it's usually smaller, and in an alloy it also counts how the atoms share the space.", "Our own script averages the atoms' charges, and gives any maximum of the density on a bond between two like atoms of a non-metal or metalloid to those atoms.", "Electrons between the atoms, as in an electride, count as an atom's unless the density has a maximum there.", "The remaining notes are on the crystal's structure and ground state.", "r²SCAN can give a metal moments that are too large, or that the real one lacks, and can choose the wrong order."], "structure": {"cell": {"a": 6.194}, "sites": [["Ti", "4a", 0, 0, 0], ["V", "4b", 0.5, 0.5, 0.5], ["Mo", "4c", 0.25, 0.25, 0.25], ["Ga", "4d", 0.75, 0.75, 0.75]], "relaxed_in": "r²SCAN", "starting_structure": "a calculated one from the Alexandria database"}, "values": {"mean_charges_e": {"Ti": 1.17, "V": 0.65, "Mo": -0.95, "Ga": -0.88}, "mean_basin_volumes_Å3": {"Ti": 10.3, "V": 11.8, "Mo": 20.2, "Ga": 17.1}}, "ground_state": {"method": "r²SCAN", "program": "our DFT code", "energy_above_hull_meV_per_atom": 62, "magnetic_order": "ferrimagnetic"}, "run_times": {"this_property": ["Our DFT code, r²SCAN single point with Bader charges (4 atoms, 15×15×15 k-mesh, spin-polarised): 73 s on 4 vCPUs (AMD EPYC)."]}}